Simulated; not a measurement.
{"formula": "Y2MnRh4P3", "space_group": "P-4m2", "property": "electric field gradients and quadrupole couplings", "method": {"name": "r²SCAN", "program": "dft", "known_error": "In our tests on 74 crystals, none a known magnet or with a U, 83 quadrupole couplings lay typically 10% from the measured ones, but small ones can be far off, and in four salts with nearly degenerate d orbitals Fe's Mössbauer splittings were mostly 1.6 to 3 times too large."}, "notes": ["The gradients are for atoms at rest. Vzz is the tensor's principal value of largest size. A coupling is the size of eQVzz/h, for the isotope's tabulated quadrupole moment Q (Stone, IAEA, INDC(NDS)-0833, 2021). A site's number counts its element's sites in the structure's order.", "The gradients are those of the magnetic state, whose order, uneven filling of the orbitals or slight distortion can give a site a gradient or an asymmetry that the structure's symmetry forbids. Where it makes a site's atoms differ, the largest is given. An NQR line leaves out the hyperfine field of that order, which would split it.", "The remaining notes are on the crystal's structure and ground state.", "r²SCAN can give a metal moments that are too large, or that the real one lacks, and can choose the wrong order."], "values": {"sites": {"Y": {"Vzz_1e21_V_per_m2": -3.06, "asymmetry": 0.44}, "Mn": {"Vzz_1e21_V_per_m2": 0.36, "asymmetry": 0.0, "Vzz_axis": "along c", "isotope": "55Mn", "quadrupole_coupling_size_MHz": 2.85, "highest_NQR_line_MHz": 0.855}, "Rh1": {"Vzz_1e21_V_per_m2": -4.27, "asymmetry": 0.0}, "Rh2": {"Vzz_1e21_V_per_m2": -2.83, "asymmetry": 0.0}, "Rh3": {"Vzz_1e21_V_per_m2": 8.73, "asymmetry": 0.54}, "P1": {"Vzz_1e21_V_per_m2": 1.12, "asymmetry": 0.0}, "P2": {"Vzz_1e21_V_per_m2": -2.72, "asymmetry": 0.19}}}, "structure": {"cell": {"a": 4.013, "c": 9.968}, "sites": [["Y", "2g", 0, 0.5, 0.2542], ["Mn", "1a", 0, 0, 0], ["Rh", "1c", 0.5, 0.5, 0.5], ["Rh", "1d", 0, 0, 0.5], ["Rh", "2g", 0, 0.5, 0.8655], ["P", "1b", 0.5, 0.5, 0], ["P", "2g", 0, 0.5, 0.6373]], "relaxed_in": "r²SCAN", "starting_structure": "a calculated one from the Alexandria database"}, "ground_state": {"method": "r²SCAN", "program": "dft", "energy_above_hull_meV_per_atom": 44, "magnetic_order": "antiferromagnetic"}, "notes_on_the_results": {"notes": ["By Löwdin's projections, Mn's d orbitals hold 5.63 electrons, and dxy + dx²−y² − (dxz + dyz)/2 − dz² is +0.02, with z along the axis of Vzz. These counts move charge from anions to cations, so they compare only between sites with like neighbours, and to about 0.03 electron. A positive imbalance makes Vzz more positive, but uneven p orbitals, which aren't counted, often outweigh it.", "At Y, Rh1, Rh2, Rh3, P1 and P2, a coarser mesh of k-points may change the gradient by up to a quarter, or by 0.04 × 10²¹ V/m² where it is small."]}, "run_times": {"this_property": ["r²SCAN single point with electric field gradients, 2 runs (20 atoms, spin-polarised): 1.8 min (294 k-points) and 2.3 min (576 k-points) on 16 vCPUs (AMD EPYC).", "r²SCAN single point (20 atoms, 294 k-points, spin-polarised): 97 s on 16 vCPUs (AMD EPYC).", "Together these used 91 vCPU-minutes."]}}